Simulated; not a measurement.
{"formula": "CuMnSn2Te5", "space_group": "Cmc2_1", "property": "band gap", "method": {"name": "HSE06, without phonons or spin–orbit coupling", "program": "dft", "known_error": "In our tests HSE06 left no gap in two magnets that are measured to have one of about 1 eV or more."}, "notes": ["The calculation keeps the crystal's symmetry, so it could miss a gap that needs orbitals or charges to order, or atoms to pair.", "The remaining notes are on the crystal's structure and ground state.", "A non-collinear magnetic order, of which none was calculated, may be lower.", "r²SCAN+rVV10 can give a metal moments that are too large, or that the real one lacks, and can choose the wrong order."], "structure": {"cell": {"a": 4.053, "b": 18.257, "c": 13.663}, "sites": [["Cu", "4a", 0, 0.0857, 0], ["Mn", "4a", 0, 0.2815, 0.4262], ["Sn", "4a", 0, 0.398, 0.1809], ["Sn", "4a", 0, 0.3997, 0.8143], ["Te", "4a", 0, 0.0203, 0.1646], ["Te", "4a", 0, 0.1338, 0.4629], ["Te", "4a", 0, 0.2159, 0.0621], ["Te", "4a", 0, 0.2332, 0.7851], ["Te", "4a", 0, 0.4385, 0.3938]], "relaxed_in": "r²SCAN+rVV10", "starting_structure": "a calculated one from the Alexandria database"}, "values": {"band_gap_eV": 0.0}, "ground_state": {"method": "r²SCAN+rVV10", "program": "dft", "energy_above_hull_meV_per_atom": 87, "band_gap_eV": 0.0, "band_gap_with_spin_orbit_eV": 0.0, "magnetic_order": "ferromagnetic"}, "notes_on_the_results": {"notes": ["Neither spin has a gap at the Fermi level in HSE06."]}, "run_times": {"this_property": ["HSE06 single point with band energies, 2 runs (18 atoms, 40 k-points, bands at 9 k-points, spin-polarised): 3.3 to 5.6 min each on 32 vCPUs (Intel Xeon).", "PBEsol+U single point, 2 runs (18 atoms, 10 k-points, spin-polarised): 29 to 55 s each on 4 vCPUs (Intel Xeon).", "PBEsol+U search for the lowest filling of the orbitals (18 atoms, 10 k-points, spin-polarised, light settings): 59 s on 4 vCPUs (Intel Xeon).", "Together these used 4.9 vCPU-hours."]}}